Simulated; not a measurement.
{"formula": "Ba2S3", "space_group": "I4_1md", "property": "lattice thermal conductivity", "of": {"temperature_K": 600}, "method": {"name": "the phonons' Boltzmann equation with three-phonon, four-phonon and isotope scattering, and wave-like tunnelling between branches, on forces from r²SCAN+rVV10", "program": "The DFT code, phono3py 4.13 and FourPhonon 1.3, with our own scripts for the force constants", "known_error": "In our tests near 300 K, some in PBEsol, crystals that were too anharmonic for this method or had imaginary modes came out at 0.3 to 4 times the measured value."}, "notes": ["An element's sites are numbered in the order in which the structure lists them.", "Wavevectors q are in the reciprocal axes of the conventional cell.", "The remaining notes are on the crystal's structure and ground state.", "The gap in r²SCAN+rVV10 is typically 20 to 30% too narrow, by our tests."], "caution": "Some of these results are doubtful; see the notes after them.", "values": {"conductivity_W_per_m_K": null}, "structure": {"cell": {"a": 5.949, "c": 16.089}, "sites": [["Ba", "4a", 0, 0, 0], ["Ba", "4a", 0, 0, 0.4003], ["S", "4a", 0, 0, 0.1978], ["S", "8b", 0, 0.3227, 0.8376]], "relaxed_in": "r²SCAN+rVV10", "starting_structure": "a calculated one from the Materials Project"}, "ground_state": {"method": "r²SCAN+rVV10", "program": "dft", "energy_above_hull_meV_per_atom": 39, "magnetic_order": "none"}, "notes_on_the_results": {"notes": ["The conductivity isn't settled, since in displacements as large as thermal motion's at 600 K the cubic forces are 30.1% of the harmonic ones, and we trust force constants of the lattice at rest only up to 30%. The fitted force constants give no imaginary phonon.", "Its phonons' widths are on average 13.3% of their frequencies, where we trust this perturbation theory only up to 8%. Without four-phonon scattering, whose calculated rates are unsure once they are so high, the mean width would be 6.5%. The solution itself came to 0.51 W/(m K), as a mean over directions. That and the figures below may be far off, and count as no values. In our tests, crystals that were too anharmonic mostly came out at 0.4 to 0.9 times their measured conductivities, but CuI at 4 times. The force constants were fitted to the forces in 128 randomly displaced supercells, with Born charges found by perturbation theory with r²SCAN.", "By direction, the solution came to 0.60 W/(m K) in the plane of a and b, and 0.34 along c.", "The heat capacity is 1.43 MJ/(m³ K). In displacements as large as classical thermal motion's, the cubic forces are 30% of the harmonic ones. The strongest bonds set that figure, which says little of a loosely held atom. Over all the modes, most of which carry little heat, the phonons' widths are on average 13.3% of their frequencies, and would be 6.5% without four-phonon scattering. Four-phonon collisions make 34% of the scattering of those that carry the heat.", "Half of the heat is carried by phonons below 40 cm⁻¹, and nine tenths below 126, in a spectrum that reaches 478 and whose widest gap runs from 258 to 476. Half is carried by free paths of over 2.2 nm, in modes that hold 1.4% of the heat capacity. Half is carried by phonons that are faster than 1.7 km/s, and half by those that live longer than 1.3 ps. These medians follow whichever modes still carry the heat, so more scattering can raise them.", "By frequency, in steps of 25 cm⁻¹ from zero, the shares of the heat are 35, 22, 18, 8, 6, 2, 2, 1 and 2%, with 4% above 225. By branch, counted from the lowest at each wavevector, the first 6 carry 16, 24, 17, 7, 9 and 1%, and the other 24 together 25%.", "These are the 8 modes with the largest shares of the heat on this mesh of 1,210 wavevectors, each with its number of equivalent wavevectors, its frequency, speed and lifetime, and their joint share: branch 2 at q = (1/11, 0, 0), ×4, 10 cm⁻¹, 1.9 km/s, 53 ps, 6.6%; branch 1 at q = (1/11, 0, 0), ×4, 9 cm⁻¹, 1.8 km/s, 33 ps, 3.6%; branch 3 at q = (1/11, 0, 1/5), ×8, 25 cm⁻¹, 3.3 km/s, 5.8 ps, 3.3%; branch 3 at q = (1/11, 0, 0), ×4, 20 cm⁻¹, 3.6 km/s, 6.5 ps, 2.8%; branch 3 at q = (0, 0, 1/5), ×2, 19 cm⁻¹, 4.4 km/s, 10 ps, 2.5%; branch 2 at q = (1/11, 0, 1/5), ×8, 15 cm⁻¹, 2.2 km/s, 8.8 ps, 2.3%; branch 1 at q = (1/11, 0, 1/5), ×8, 12 cm⁻¹, 1.8 km/s, 13 ps, 2.1%; branch 2 at q = (1/11, 1/11, 1/5), ×8, 21 cm⁻¹, 2.4 km/s, 6.5 ps, 1.8%. The modes nearest Γ also stand for the longer waves that the mesh misses, so their shares, and those of the lowest frequencies, depend on the mesh. The four-phonon rates are sampled at random, so the lifetime and share of a mode that is scattered mostly that way can be far off.", "It would be 35% higher without four-phonon scattering, the same with one isotope of each element, and 1% higher by relaxation times. Tunnelling between modes gives 45% of it, or 0.23 W/(m K), which is left out of the shares of the heat above. Our own correction for the longest sound waves, which phono3py's mesh samples poorly, gives 7% of the conductivity. In grains of 100 nm, whose walls scatter every phonon, it is 0.47 W/(m K), or 92% as much. Of the heat in those grains, tunnelling aside, half is carried below 48 cm⁻¹ and nine tenths below 145, and the lowest three branches carry 52%. With the bulk crystal's tunnelling, the conductivity within such a grain is 0.55 W/(m K) along a, 0.55 along b and 0.31 along c. Tunnelling isn't calculated again for the mean values without four-phonon scattering, with one isotope of each element and in grains, but is held at 0.23 W/(m K).", "By the fitted force constants, the lowest optical mode at Γ is 34 cm⁻¹, moving the atoms mostly perpendicular to c, with 77% of its kinetic energy on Ba (58% on Ba1 and 19% on Ba2) and 23% on S (21% on S2); and the lowest mode of the waves that double the cell, at the zone-boundary point q = (0, 0, 1), is 22 cm⁻¹, moving the atoms mostly perpendicular to c, with 83% of its kinetic energy on Ba (60% on Ba1 and 22% on Ba2) and 17% on S (15% on S2). Under 40 cm⁻¹ the fit can be off by tens of cm⁻¹, and can hide a weak instability.", "At 600 K its phonons are strongly damped. Heat then also shifts their frequencies, which is left out, and can change the value by a third or more.", "A separate calculation of its harmonic spectrum, by frozen waves, found no imaginary mode at its own wavevectors."]}, "run_times": {"this_property": ["Drawing of randomly displaced supercells: 2 s on 4 vCPUs (AMD EPYC).", "r²SCAN+rVV10 single point, 120 runs: from 7 s (30 atoms, 2×2×2 k-mesh) to 19 s (50 atoms, 12 k-points) on 16 vCPUs, summing to 22 min.", "r²SCAN+rVV10 single point, 12 runs (30 atoms, 6 k-points): 14 to 20 s each on 4 vCPUs (AMD EPYC), summing to 3.4 min.", "r²SCAN DFPT permittivity and Born charges with their ground state (10 atoms, 75 k-points, further k-points of its own for the field's response): 19 s on 16 vCPUs (AMD EPYC).", "phono3py and FourPhonon, phonon Boltzmann transport with three-phonon scattering and randomly sampled four-phonon processes, after a fit of force constants to given forces (10 atoms, 1,210 three-phonon q-points): 2.9 min on 16 vCPUs (AMD EPYC).", "Together these used 7.0 vCPU-hours."]}}